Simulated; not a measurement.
{"step": "W(N(CH3)2)* + H* → W* + HN(CH3)2*", "face": "tetragonal WSi₂(112)", "about": "Part of a network of reactions for the thermal atomic layer deposition of WSi2 on itself. The slab was cut from the crystal at rev-vdW-DF2's lattice (a = 3.226, c = 7.858 Å), and is 8.4 Å thick, with its lowest 57% of atoms held and Si outermost. In rev-vdW-DF2 it had the lowest surface energy of 19 endings of 9 low-index faces that aren't polar, each in its smallest cell, at chemical potentials midway between those of the film's equilibria with its two neighbouring solids. In rev-vdW-DF2's tests of this slab with Cl, CO and an adatom, a finer k-mesh than the energies' moved an energy of adsorption by up to 0.005 eV (0.3%), a wider cell (where the site was the same) by 0.04 eV (2.4%), and more held layers by 0.09 eV (5.5%), where the percentages are of those energies' mean size. Its outer atoms shift off their symmetric places, in patterns that lie within 0.02 eV a cell of one another. The film is taken to be this form of the crystal, though it may grow in another, or be amorphous.", "method": "Plane-wave PAW DFT in our DFT code. rev-vdW-DF2 made the structures and vibrations, from starts that learned potentials proposed, and r²SCAN+rVV10, optB88-vdW and RPBE are single points on those structures. optB88-vdW is close kin to rev-vdW-DF2, so their agreement shows little, and RPBE has no dispersion, so it binds large fragments too weakly. A star marks what is adsorbed. Each fragment is alone in its cell on a clean face, where a film that grows is crowded and rough. Energies are electronic, with no zero-point energy unless they say so. The slab is W24Si60, with its lowest 48 atoms held, in a cell of 1.24 nm² by 25 Å, with a dipole correction. Its k-mesh is 2×2 shifted for structures and 3×3 for energies, which are extrapolated from a Gaussian smearing of 0.2 eV. Each energy had a search for lower electronic states. rev-vdW-DF2's also tested for a magnet, and the other methods have spin only where it found one. Wavenumbers are with the slab held still, so by the reduced mass the stretch of a bond to one of its atoms is too low, by up to about half where that atom is much the lighter. Reactants and products are each at their lowest found, and apart, from runs that aren't among those timed here. Atoms count as bonded within 1.22 times the sum of their covalent radii plus 0.1 Å, and hollows of different stacking aren't told apart.", "search": "The learned potential PET-MAD began 18 scans and 40 guesses with the bonds half made, and refined the lowest. Another learned potential climbed from 32 copies of the lowest tops. DFT tried 3 of the lowest paths, and a lower one may exist. Moves between sites and conformers are taken to be faster than the step. One calculator jumped between all these structures, which is the likely cause of any warning on its trajectory's energy.", "known_errors": ["Against 15 barriers of small molecules on Ru, Rh, Ir and NiAl, derived from measurements (three are those of functionals that match molecular beams, one of them RPBE), the mean absolute error was 0.41 eV (46% of the mean size) in rev-vdW-DF2, 0.50 (55%) in r²SCAN+rVV10, 0.35 (39%) in optB88-vdW and 0.16 (18%) in RPBE. On average rev-vdW-DF2 put the 7 from the gas 0.56 eV (77%) too low, the 5 splittings on the surface 0.29 eV (31%) too low and the 3 recombinations 0.28 eV (22%) too high. In rev-vdW-DF2, 29 differences between them of over 0.2 eV (0.87 on average) were 58% off, and 86% had the right sign. So rev-vdW-DF2 missed our pass mark (0.2 eV and 25%, with differences under 50% off and 85% right in sign). RPBE met it. Trends between faces are barely tested. No measured case had a halogen, a precursor or a large ligand, or was on Mo or a silicide.", "In all 26 whole reactions that were checked against tabulated enthalpies (of metal halides, carbonyls and RuO₄), all four methods put the way from the gaseous precursor to the film too far uphill, by a mean 1.6 to 1.9 eV a molecule (47% to 57% of the mean size). Their spread doesn't show this error, and how it's shared among the steps is unknown.", "A random 162 steps were searched again on PET-MAD alone, about three times as hard and from another seed. In rev-vdW-DF2 its top was over 0.1 eV lower (about 14% of a typical barrier) in 24, and that much higher in 11. Only 10 of the lower ones were converged saddles that lead to the products, and those were at most 0.5 eV lower.", "As a test of the program alone, VASP made r²SCAN+rVV10 single points on the same structures for 1099 steps of smaller fragments without spin. Its barriers differed from our DFT code's by a mean 0.004 eV (0.6% of their mean size), and by at most 0.03."], "outcome": "On the lowest proposed path DFT couldn't converge this step's saddle, so the barrier is only an estimate, which may be too high or too low. The top is no stationary point: DFT relaxed it with its reacting coordinates held where PET-MAD's path was highest, and with springs on any other bond within the adsorbate that was about to part. ", "reaction_energy_eV": {"rev-vdW-DF2": 1.08, "r²SCAN+rVV10": 1.16, "optB88-vdW": 1.13, "RPBE": 1.3, "range": "0.22 eV, 19% of their mean size (0.08 eV without RPBE)", "signs": "agree"}, "in_rev-vdW-DF2": {"apart": {"W(N(CH3)2)*": "W to 5 Si and 2 W", "H*": "H to 1 Si", "W*": "W to 5 Si and 2 W", "HN(CH3)2*": "N to 1 Si"}, "at_the_top": {"bonds_to_the_slab_Å": {"W1–Si(s)": [2.46, 2.48, 2.49, 2.51, 2.52], "W1–W(s)": [3.19, 3.23]}, "own_bonds_Å": {"C2–H5": 1.15, "C2–N6": 1.44, "N6–C7": 1.43, "W1–H8": 2.15, "C7–H8": 1.16}, "bader_charge_e": 0.12, "bader_charges_e": {"W1": 0.07, "C2": 0.36, "N6": -0.98, "C7": 0.37}, "work_function_eV": {"clean": 4.63, "with_it": 3.92}, "d_band_centre_of_the_bonded_atoms_when_clean_eV": -0.31, "largest_move_of_a_slab_atom_Å": 0.29, "wavenumbers_cm-1": "27i 15 45 84 113 119 125 138 161 319 351 480 715 940 987 1004 1067 1160 1215 1314 1362 1384 1406 1415 1432 1446 2337 2461 2980 2989 3041 3050 3491", "structure_Å": "W1 0.00 0.00 0.67; C2 1.38 0.44 3.49; H3 2.43 0.57 3.77; H4 0.81 1.34 3.78; H5 1.38 0.40 2.35; N6 0.81 -0.74 4.09; C7 -0.51 -0.99 3.60; H8 -0.54 -1.09 2.44; H9 -1.20 -0.18 3.87; H10 -0.91 -1.96 3.95; H11 1.41 -1.54 3.94; Si(s) 0.06 0.04 -1.83; W(s) 2.52 -0.73 -1.21; W(s) -0.73 2.48 -1.20; Si(s) -1.56 -1.57 -0.54; Si(s) 1.63 1.61 -0.36; Si(s) 0.85 -2.25 0.06; Si(s) -2.25 0.82 0.10"}}, "run_times": ["a search for a fragment's poses with the learned potential PET-MAD (94 atoms): 858 s on 16 vCPUs (Intel Xeon).", "a search for a step's saddles with the learned potential PET-MAD (95 atoms): 1,990 s on 16 vCPUs (AMD EPYC).", "rev-vdW-DF2 search for a saddle and its ends in our DFT code, with the learned potential PET-MAD choosing the steps (95 atoms): 3,688 s on 16 vCPUs (Intel Xeon).", "rev-vdW-DF2 relaxation of a slab in our DFT code (84 atoms): 26 s on 16 vCPUs (AMD EPYC).", "rev-vdW-DF2 single point on a slab in our DFT code, with a search for lower electronic states, 3 runs (84 to 95 atoms): 16 to 199 s each on 16 vCPUs (AMD EPYC).", "r²SCAN+rVV10 single point on a slab in our DFT code, with a search for lower electronic states, 2 runs (84 to 95 atoms): 82 to 217 s each on 16 vCPUs (AMD EPYC, Intel Xeon).", "optB88-vdW single point on a slab in our DFT code, with a search for lower electronic states, 2 runs (84 to 95 atoms): 29 to 67 s each on 16 vCPUs (AMD EPYC, Intel Xeon).", "RPBE single point on a slab in our DFT code, with a search for lower electronic states, 2 runs (84 to 95 atoms): 19 to 45 s each on 16 vCPUs (AMD EPYC, Intel Xeon).", "searches for saddles and their ends with a learned potential, and not DFT (95 atoms): 52 s on one shared H100.", "rev-vdW-DF2 force constants of an adsorbate by finite differences in our DFT code, 2 runs (95 atoms): 417 to 513 s each on 16 vCPUs (AMD EPYC)."]}